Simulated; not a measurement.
{"formula": "Zr2TiNiPd3As4", "space_group": "Pm", "property": "orbital make-up of the electronic states", "method": {"name": "r²SCAN, with Löwdin's projections of the states", "program": "our DFT code", "known_error": "In our tests on 61 crystals, our DFT code and VASP agreed within 0.05 eV on a centre and 1 point on a share nine times in ten, but another choice of orbitals often changes a share by 10 to 60% of itself, and typically moves a centre by 0.1 eV, or by 0.3 for an early metal's d and 0.7 for a metal's p."}, "notes": ["Our DFT code projects the states on free atoms' orbitals, made orthogonal by Löwdin's method, and our own script averages over energy, so counts and shares are approximate.", "A shell's centre is the mean energy of the middle 80% of its filled states, over all its element's atoms, and its marks are the means around their 10% and 90% points. Its count includes its share of the bonds, so a formally empty shell has one too.", "Energies are from the Fermi level, and states are counted down to −12 eV, or −17 for Zr 4d, Ti 3d, As 4s and As 4p. A shell may have gaps between its marks, so its centre is a mean and needn't be a level. Weight in a distant band can pull a mark far out, and the centre too.", "Densities of states are of both spins, and are converged to about 5%, except beside narrow peaks and in dips. Those at the Fermi level are averaged over about 0.1 eV, so beside a steep edge they take in its tail.", "The rest of the states lies in shells that aren't named, such as most elements' outer s, or in no orbital, as between the atoms. Most metals' empty p shells aren't projected on, so their neighbours' counts and shares take in part of that weight."], "structure": {"cell": {"a": 6.466, "b": 3.832, "c": 7.618, "beta": 91.82}, "sites": [["Zr", "1a", 0, 0, 0], ["Zr", "1b", 0.0768, 0.5, 0.3772], ["Ti", "1a", 0.5045, 0, 0.8785], ["Ni", "1b", 0.6877, 0.5, 0.1278], ["Pd", "1a", 0.397, 0, 0.2607], ["Pd", "1a", 0.8959, 0, 0.6227], ["Pd", "1b", 0.1778, 0.5, 0.7485], ["As", "1a", 0.3255, 0, 0.5775], ["As", "1a", 0.7832, 0, 0.3011], ["As", "1b", 0.3073, 0.5, 0.0614], ["As", "1b", 0.7612, 0.5, 0.8185]], "relaxed_in": "r²SCAN", "starting_structure": "a calculated one from the Open Quantum Materials Database"}, "values": {"filled_shells": {"Zr 4d": {"electrons_per_atom": 3.1, "centre_eV": -2.93, "lower_mark_eV": -7.5, "upper_mark_eV": -0.7}, "Ti 3d": {"electrons_per_atom": 2.9, "centre_eV": -2.25, "lower_mark_eV": -6.2, "upper_mark_eV": -0.6}, "Ni 3d": {"electrons_per_atom": 8.9, "centre_eV": -2.08, "lower_mark_eV": -3.8, "upper_mark_eV": -0.9}, "Pd 4d": {"electrons_per_atom": 9.2, "centre_eV": -3.7, "lower_mark_eV": -5.5, "upper_mark_eV": -1.7}, "As 4s": {"electrons_per_atom": 1.6, "centre_eV": -12.03, "lower_mark_eV": -12.8, "upper_mark_eV": -7.6}, "As 4p": {"electrons_per_atom": 3.8, "centre_eV": -4.13, "lower_mark_eV": -6.3, "upper_mark_eV": -1.2}}, "states_at_the_fermi_level_per_eV_per_atom": 0.11, "mean_states_per_eV_per_atom_in_ranges_from_the_fermi_level": {"−1.5 to 0 eV": 0.6, "−0.3 to 0 eV": 0.14, "0 to 0.3 eV": 0.28, "0 to 1.5 eV": 0.59}, "shares_at_the_fermi_level_percent": {"Zr 4d": 26, "Ti 3d": 22, "As 4p": 21, "Pd 4d": 16, "Ni 3d": 10, "As 4s": 1, "the rest": 4}, "states_at_the_fermi_level_per_eV_per_atom_of_its_element": {"Zr 4d": 0.16, "Ti 3d": 0.26, "Ni 3d": 0.12, "Pd 4d": 0.065, "As 4s": 0.003, "As 4p": 0.064}}, "ground_state": {"method": "r²SCAN", "program": "our DFT code", "energy_above_hull_meV_per_atom": 19, "magnetic_order": "none"}, "notes_on_the_results": {"notes": ["Within 1.5 eV of the Fermi level the density of states, per eV and atom and averaged over about 0.1 eV, is highest (0.91) at +1.35 eV. Within 1.5 eV of the Fermi level it is lowest (0.10) at −0.05 eV."]}, "run_times": {"this_property": ["Our DFT code, r²SCAN single point with density of states (11 atoms, 270 k-points, 1,530-point k-mesh for the density of states): 1.8 min on 16 vCPUs (AMD EPYC)."]}}